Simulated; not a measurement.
{"material": "amorphous Fe₆₃Pt₁₅Si₁₂B₁₀", "nominal_atomic_percent": {"B": 10.0, "Fe": 63.0, "Pt": 15.0, "Si": 12.0}, "how_its_cells_were_made": "The learned potential PET-OMat-S 1.0 cooled 4 melts of about 100 atoms (starting temperature 3300 to 3600 K) at 91 to 100 K/ps, with its pressure corrected to DFT's, to 45% of their starting temperature, and then to 300 K in a few ps. VASP, in r²SCAN at one k-point, with collinear spin from a ferromagnetic start, then relaxed each glass's atoms and volume at 0 K. So fast a quench leaves more disorder than a real glass has, and the composition may really crystallise or unmix.", "cell": "Number 1 of 4. One cell's values scatter about the glass's.", "atoms_in_the_cell": {"B": 10, "Fe": 63, "Pt": 15, "Si": 12}, "structure": {"method": "A learned potential's quench, relaxed in r²SCAN by VASP.", "cubic_cell_side_angstrom": 10.639, "positions_angstrom": {"B": [[6.19, 2.75, 6.24], [9.14, 8.4, 4.26], [9.6, 0.31, 10.23], [3.24, 8.4, 2.03], [1.63, 0.68, 1.08], [4.21, 0.33, 3.43], [3.47, 7.42, 3.46], [8.65, 1.85, 4.73], [9.86, 4.25, 3.25], [8.0, 10.26, 1.93]], "Fe": [[3.13, 0.41, 7.47], [6.44, 3.15, 2.27], [6.2, 0.42, 2.57], [4.24, 2.27, 2.79], [2.95, 2.21, 0.59], [1.02, 5.12, 4.0], [5.64, 5.03, 8.38], [0.46, 9.41, 10.01], [3.71, 10.58, 1.44], [2.74, 8.53, 8.25], [6.45, 2.6, 8.34], [2.64, 6.32, 1.49], [2.07, 1.12, 3.06], [4.4, 3.12, 7.12], [8.44, 10.51, 3.97], [0.04, 7.24, 5.3], [6.27, 5.22, 0.45], [3.66, 5.37, 3.66], [4.93, 9.05, 3.17], [8.53, 5.9, 10.35], [3.64, 8.41, 10.6], [4.41, 3.61, 9.81], [10.63, 3.13, 7.63], [0.65, 7.64, 7.57], [2.89, 5.2, 8.07], [5.21, 7.2, 4.7], [4.38, 4.38, 1.53], [4.85, 9.5, 8.7], [5.01, 7.16, 1.66], [8.0, 3.87, 4.21], [2.61, 10.62, 9.86], [8.43, 9.12, 0.11], [6.59, 1.63, 4.56], [7.64, 7.37, 5.39], [4.61, 1.21, 9.27], [2.77, 9.45, 3.85], [1.62, 9.36, 6.17], [1.46, 9.35, 1.59], [4.88, 7.22, 7.55], [9.46, 8.69, 2.21], [8.16, 2.85, 6.41], [5.18, 3.65, 4.58], [7.75, 0.92, 0.33], [1.27, 7.37, 3.07], [4.07, 6.05, 10.07], [8.83, 1.87, 8.79], [0.72, 0.07, 8.05], [0.28, 5.07, 1.58], [8.5, 1.94, 2.55], [5.98, 9.72, 0.55], [7.22, 8.54, 3.09], [8.53, 4.39, 1.67], [6.94, 8.98, 7.32], [0.24, 2.75, 1.93], [2.04, 4.36, 10.54], [5.72, 0.71, 6.84], [8.92, 10.19, 8.54], [10.13, 0.26, 1.61], [6.63, 4.89, 6.08], [9.19, 5.41, 6.06], [2.54, 3.69, 5.51], [10.29, 3.41, 5.12], [7.34, 3.23, 10.54]], "Pt": [[8.27, 4.46, 8.32], [0.51, 1.71, 10.18], [0.2, 5.42, 8.9], [0.32, 9.71, 4.02], [9.07, 7.73, 8.64], [3.84, 1.34, 5.19], [9.41, 9.28, 6.26], [2.36, 2.6, 8.47], [4.29, 9.23, 6.05], [9.17, 6.33, 3.4], [2.61, 6.94, 5.65], [10.59, 7.25, 0.54], [6.28, 7.5, 9.82], [1.23, 1.43, 5.86], [6.43, 5.61, 3.18]], "Si": [[2.31, 3.77, 2.46], [4.31, 5.31, 6.13], [7.3, 6.6, 7.66], [6.78, 0.21, 8.94], [0.93, 5.26, 6.49], [9.81, 3.69, 10.32], [9.58, 1.0, 6.55], [10.49, 1.37, 3.84], [7.6, 6.96, 1.47], [6.38, 9.78, 4.99], [5.38, 1.76, 0.72], [1.86, 6.93, 9.81]]}}, "density": {"method": "The volume that VASP's r²SCAN gave after the learned potential's quench.", "known_error": "Against 31 measured amorphous metals it was 3% high on average, and its root-mean-square error in a change was 9%.", "g_per_cm3": 9.5}}